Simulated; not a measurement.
{"formula": "MgIrGa", "space_group": "I2_12_12_1", "property": "Bader charges", "method": {"name": "r²SCAN, with Bader's analysis of the density", "program": "our DFT code", "known_error": "In our tests on over 100 crystals, our DFT code's and VASP's mean charges of an element differed by 0.01 e in the median, and by about 0.3 e at most, in perchlorates, where our DFT code's match a calculation with all the electrons."}, "notes": ["A Bader charge is not an oxidation state: in a salt it's usually smaller, and in an alloy it also counts how the atoms share the space.", "Our own script averages the atoms' charges, and gives any maximum of the density on a bond between two like atoms of a non-metal or metalloid to those atoms.", "Electrons between the atoms, as in an electride, count as an atom's unless the density has a maximum there.", "The values leave out spin–orbit coupling."], "values": {"mean_charges_e": {"Mg": 1.61, "Ir": -1.74, "Ga": 0.12}, "mean_basin_volumes_Å3": {"Mg": 5.9, "Ir": 26.5, "Ga": 15.4}}, "structure": {"cell": {"a": 5.092, "b": 5.59, "c": 6.72}, "sites": [["Mg", "4c", 0, 0.25, 0.109], ["Ir", "4a", 0.5313, 0, 0.25], ["Ga", "4b", 0.25, 0.773, 0]], "relaxed_in": "r²SCAN", "starting_structure": "a calculated one from the Alexandria database"}, "ground_state": {"method": "r²SCAN", "program": "our DFT code", "energy_above_hull_meV_per_atom": 30, "magnetic_order": "none"}, "run_times": {"this_property": ["Our DFT code, r²SCAN single point with Bader charges (6 atoms, 10×10×10 k-mesh): 23 s on 4 vCPUs (AMD EPYC)."]}}